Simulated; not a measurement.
{"formula": "CaHf2TeO8", "space_group": "Cmmm", "property": "spin–orbit splittings at the band edges", "method": {"name": "r²SCAN with spin–orbit coupling", "program": "dft", "known_error": "In our tests on 11 semiconductors with no atom heavier than tellurium, r²SCAN's split-off energies were typically 5% under the measured ones (in Carrier and Wei, arXiv:cond-mat/0403409), while its gaps are usually too narrow, and its spin splittings have had only one test against measurement (Sakano et al., arXiv:1205.3005)."}, "notes": ["The bands, and so the gap, were made self-consistent with spin–orbit coupling, with no atom moved.", "The crystal has an inversion, which with time reversal keeps every level twofold, so no band's spins are split.", "Coordinates of k are in the reciprocal axes of the conventional cell.", "The remaining notes are on the crystal's structure and ground state.", "The gap in r²SCAN is typically 20 to 30% too narrow, by our tests."], "values": {"r²SCAN_gap_without_the_coupling_eV": 2.95, "r²SCAN_gap_with_the_coupling_eV": 2.96, "valence_top_at": "Γ", "conduction_bottom_at": "zone-boundary point k = (0, 1, 0)", "valence_spin_splitting_meV": 0, "valence_spin_splitting_coefficient_α_eV_Å": 0, "conduction_spin_splitting_meV": 0, "conduction_spin_splitting_coefficient_α_eV_Å": 0}, "structure": {"cell": {"a": 6.727, "b": 6.869, "c": 6.562}, "sites": [["Ca", "2a", 0, 0, 0], ["Hf", "4l", 0, 0.5, 0.2445], ["Te", "2d", 0, 0, 0.5], ["O", "4i", 0, 0.3207, 0], ["O", "4j", 0, 0.2867, 0.5], ["O", "8o", 0.196, 0, 0.289]], "relaxed_in": "r²SCAN", "starting_structure": "a calculated one from the Alexandria database"}, "ground_state": {"method": "r²SCAN", "program": "dft", "energy_above_hull_meV_per_atom": 59, "magnetic_order": "none"}, "notes_on_the_results": {"notes": ["Without the coupling, neither edge is a threefold level that lies clear of the other bands, so no split-off energy is given."]}, "run_times": {"this_property": ["r²SCAN+SOC single point with band energies (12 atoms, 72 k-points, with a search for the band edges over many further k-points): 14 s on 16 vCPUs (AMD EPYC)."]}}